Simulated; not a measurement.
{"step": "Ir(hfac)(CO)2* + O* → Ir(CO)2* + CF3C(O)2CHC(CF3)O*", "covered_by": "O*, 10 in the cell, or 5.5 a nm²", "abbreviations": {"hfac": "hexafluoroacetylacetonate, C5HO2F6"}, "face": "Ir(211)", "about": "Part of a network of reactions for the thermal atomic layer deposition of Ir on itself. The slab was cut from the crystal at rev-vdW-DF2's lattice (a = 3.859 Å), and is 8.5 Å thick, with its lowest 50% of atoms held. It has (111) terraces three atoms wide, between (100) steps. In rev-vdW-DF2's tests of this slab with Cl, CO and an adatom, a finer k-mesh than the energies' moved an energy of adsorption by up to 0.008 eV (0.4%), a wider cell (where the site was the same) by 0.009 eV (0.5%), and more held layers by 0.02 eV (1.2%), where the percentages are of those energies' mean size.", "method": "Plane-wave PAW DFT in our DFT code. rev-vdW-DF2 made the structures and vibrations, from starts that learned potentials proposed, and r²SCAN+rVV10, optB88-vdW and RPBE are single points on those structures. optB88-vdW is close kin to rev-vdW-DF2, so their agreement shows little. RPBE has no dispersion, so it binds large fragments too weakly, to the slab and to each other. A star marks what is adsorbed. Energies are electronic, with no zero-point energy unless they say so. PET-MAD ran with D3 dispersion. The slab is Ir120, with its lowest 60 atoms held, in a cell of 1.82 nm² by 27.5 Å, with a dipole correction. Its k-mesh is 2×2 shifted for structures and 2×2 shifted for energies, which are extrapolated from a Gaussian smearing of 0.2 eV. Each energy had a search for lower electronic states. rev-vdW-DF2's also tested for a magnet, and the other methods have spin only where it found one. In a bond or a structure the slab's atoms are marked (s) and the layer's (l), and z is from the slab's highest atom under the layer alone. Atoms count as bonded within 1.22 times the sum of their covalent radii plus 0.1 Å, and hollows of different stacking aren't told apart. Wavenumbers are with the slab held still, so by the reduced mass the stretch of a bond to one of its atoms is too low, by up to about half where that atom is much the lighter. The layer is held still too, so the stretch of a heavy atom's bond to one of its light atoms can be several times too low. The layer's copies are spectators, and whatever the equation names is added to them. Every structure has that same count, which stay whole on the slab but are arranged anew, and its energy is taken against the layer alone, as its own search arranged it, which needn't be the lowest way. What is added can squeeze the spectators into the rest of a small cell, which can cost more than on a wide face at this coverage. Only a metal atom that is added, bare or in a complex, may bond to spectators, and not if one of its ligands is their like. Any other bond to one counts as another species, and so as another step. Whether such a layer would form, or last at a process's temperature, isn't tested here. Each reactant and product is at its lowest found, in a cell of its own with the whole layer. But Ir(hfac)(CO)2* was sought by landing the free molecule, so a lower form may lie behind a barrier. A path may pass through such a form, and the values still count from the given one.", "the_layer_alone_in_rev-vdW-DF2": {"copies_by_their_bonds": {"O to 2 Ir": 9, "O to 3 Ir": 1}}, "search": "The learned potential PET-MAD began 64 scans, tried tops in 160 further arrangements of the spectators, and refined the lowest. DFT tried 3 of its lowest paths, and a lower one may exist. Moves between sites, of the spectators too, are taken to be faster than the step.", "known_errors": ["Against 15 barriers of small molecules on Ru, Rh, Ir and NiAl, derived from measurements (three are those of functionals that match molecular beams, one of them RPBE), the mean absolute error was 0.41 eV (46% of the mean size) in rev-vdW-DF2, 0.50 (55%) in r²SCAN+rVV10, 0.35 (39%) in optB88-vdW and 0.16 (18%) in RPBE. On average rev-vdW-DF2 put the 7 from the gas 0.56 eV (77%) too low, the 5 splittings on the surface 0.29 eV (31%) too low and the 3 recombinations 0.28 eV (22%) too high. In rev-vdW-DF2, 29 differences between them of over 0.2 eV (0.87 on average) were 58% off, and 86% had the right sign. So rev-vdW-DF2 missed our pass mark (0.2 eV and 25%, with differences under 50% off and 85% right in sign). RPBE met it. Trends between faces are barely tested. No measured case had a halogen, a precursor or a large ligand, or was on Mo or a silicide.", "In all 26 whole reactions that were checked against tabulated enthalpies (of metal halides, carbonyls and RuO₄), all four methods put the way from the gaseous precursor to the film too far uphill, by a mean 1.6 to 1.9 eV a molecule (47% to 57% of the mean size). Their spread doesn't show this error, and how it's shared among the steps is unknown.", "That check is of clean faces. Among spectators only two values were checked, water's binding among O on Ru and CO's barrier to burning among O on Rh (with 0.44 of a layer, against the measured 0.5), and the mean absolute error was 0.18 eV (20% of the mean size) in rev-vdW-DF2, 0.33 (37%) in r²SCAN+rVV10, 0.18 (21%) in optB88-vdW and 0.27 (30%) in RPBE. These are too few for a pass.", "A lower arrangement may exist. A fragment that is no step's reactant has seldom had such a start.", "Of 161 random states and tops on covered faces, a search twice as long from another seed found one lower by over 0.1 eV for 29 (18%), by 1.12 eV at most, and only a higher one for 25. It found one for 1 of the 2 that had none.", "In 14 random cases with no spin in the narrower cells, VASP's r²SCAN+rVV10 gave the saddles' heights over their two ends within 0.008 eV of this program's on average (1.0% of their mean size), and 0.04 eV at worst."], "outcome": "The top is a saddle that was converged on DFT's forces, with a negative curvature along its mode. DFT relaxations from its two sides gave the structures before and after it. Those could stop at 0.05 eV/Å, so either may be a shelf and no true minimum. It's the highest point of a path of several stages, not all of which DFT followed.", "top_above_the_reactants_eV": {"covered": {"rev-vdW-DF2": 1.27, "r²SCAN+rVV10": 1.36, "optB88-vdW": 1.17, "RPBE": 1.25, "range": "0.19 eV, 15% of their mean size (0.19 eV without RPBE)"}}, "rates": {"about": "By transition-state theory, at kT/h over the highest in free energy of the top and the two sides, with no tunnelling, diffusion or count of equivalent paths. Where two fragments meet, a constant is per site, and is to be multiplied by both coverages. The adsorbate's atoms vibrate harmonically on a rigid slab, with imaginary modes and those under 50 cm⁻¹ raised to that, which understates the entropy of what is loosely bound. They leave out the layer's own vibrations and the entropy of its arrangements. The products apart have no energy here, so no rise to them is counted.", "°C": [200, 300, 400], "forward": {"rev-vdW-DF2_zero_point_change_to_the_top_eV": -0.03, "rev-vdW-DF2_prefactor_over_the_top_at_300_°C_per_s": "2.4e+13", "log10_rate_constant_per_s": {"rev-vdW-DF2": [0.1, 2.4, 4.1], "r²SCAN+rVV10": [-0.9, 1.6, 3.4], "optB88-vdW": [1.2, 3.4, 4.9], "RPBE": [0.2, 2.6, 4.2], "range": [2.1, 1.8, 1.5], "range_without_RPBE": [2.1, 1.8, 1.5]}}}, "in_rev-vdW-DF2": {"apart": {"Ir(hfac)(CO)2*": "Ir to 5 Ir; C to 1 Ir (×3); O to 1 Ir", "O*": "O to 2 Ir"}, "along_the_path": {"before": {"eV_against_the_top_on_the_structures_mesh": -0.36, "parting_Ir1–O11_Å": 2.22, "forming_C7–O20_Å": 2.44, "bonded": "Ir to 5 Ir; C to 1 Ir (×2); O to 2 Ir"}, "top": {"eV_against_the_top_on_the_structures_mesh": 0.0, "parting_Ir1–O11_Å": 2.2, "forming_C7–O20_Å": 2.05, "bonded": "Ir to 5 Ir; C to 1 Ir (×2); O to 2 Ir"}, "after": {"eV_against_the_top_on_the_structures_mesh": -0.56, "parting_Ir1–O11_Å": 2.2, "forming_C7–O20_Å": 1.48, "bonded": "Ir to 5 Ir; C to 1 Ir (×2); O to 1 Ir; O to 2 Ir"}}, "at_the_top": {"bonds_to_the_slab_Å": {"Ir1–Ir(s)": [2.69, 2.71, 2.72, 2.73, 2.82], "C4–Ir(s)": [2.0], "C8–Ir(s)": [2.21], "O20–Ir(s)": [1.97, 2.01]}, "own_bonds_Å": {"Ir1–C2": 1.87, "C2–O3": 1.15, "Ir1–C4": 2.15, "C4–O5": 1.17, "O6–C7": 1.25, "C7–C8": 1.51, "C8–C10": 1.46, "Ir1–O11": 2.2, "C10–O11": 1.24, "C10–C12": 1.57, "C12–F13": 1.34, "C12–F14": 1.34, "C12–F15": 1.35, "C7–C16": 1.55, "C16–F17": 1.34, "C16–F18": 1.36, "C16–F19": 1.35}, "bader_charge_e": -0.96, "bader_charges_e": {"Ir1": 0.47, "C2": 1.02, "O3": -1.06, "C4": 0.87, "O5": -1.03, "O6": -1.1, "C7": 1.0, "C8": -0.12, "C10": 0.9, "O11": -1.08, "C12": 1.79, "F13": -0.62, "F14": -0.63, "F15": -0.61, "C16": 1.79, "F17": -0.62, "F18": -0.61, "F19": -0.62, "O20": -0.78}, "work_function_eV": {"the_layer_alone": 6.59, "with_it": 6.41}, "wavenumbers_cm-1": "261i 31 33 40 44 54 60 65 67 75 99 105 114 119 134 143 172 179 196 236 243 260 297 321 332 388 390 411 438 450 459 465 473 479 491 499 502 542 565 616 665 694 719 781 830 956 1020 1060 1068 1099 1145 1153 1183 1211 1356 1489 1554 1870 2028 3042", "to_the_nearest_spectators_Å": ["C2–O(l) 2.86", "F14–O(l) 2.91", "C4–O(l) 3.00"]}}, "notes": ["Some of the clean face's values are from a cell of another width.", "The clean face's top is no saddle."], "doubts": ["Some of these results are doubtful; see the notes after them."], "notes_on_the_results": {"doubts": ["In rev-vdW-DF2 1 of 4 starts of Ir(hfac)(CO)2* on the clean face didn't stay as they were. The lowest of those became Ir(hfac)(CO)* + CO*, 0.40 eV below the given state, which may be short-lived.", "Past the top the new bond has formed, but the products are still joined. DFT didn't follow the rest of the way, so the barrier may be too low."]}, "run_times": ["a search for a fragment's layers with the learned potential PET-MAD (158 atoms): 4,424 s on 16 vCPUs (AMD EPYC).", "anneals by molecular dynamics, and relaxations with a learned potential, and not DFT (130 atoms): 106 s on one shared H100.", "relaxations with a learned potential, and not DFT (130 atoms): 1 s on one shared H100.", "rev-vdW-DF2 relaxation of a slab in our DFT code, 5 runs (130 atoms): 204 to 557 s each on 16 vCPUs (AMD EPYC, Intel Xeon).", "rev-vdW-DF2 single point on a slab in our DFT code, with a search for lower electronic states, 4 runs (130 to 150 atoms): 92 to 1,724 s each on 16 vCPUs (AMD EPYC, Intel Xeon).", "a search for a fragment's poses with the learned potential PET-MAD (139 atoms): 3,022 s on 16 vCPUs (AMD EPYC).", "a search for a step's saddles with the learned potential PET-MAD, 2 runs (140 to 150 atoms): 3,454 to 7,377 s each on 16 vCPUs (AMD EPYC).", "a search for a fragment's poses among spectators with the learned potential PET-MAD (149 atoms): 1,537 s on 16 vCPUs (AMD EPYC).", "rev-vdW-DF2 search for a saddle and its ends in our DFT code, with the learned potential PET-MAD choosing the steps (150 atoms): 10,050 s on 16 vCPUs (Intel Xeon).", "r²SCAN+rVV10 single point on a slab in our DFT code, with a search for lower electronic states, 2 runs (130 to 150 atoms): 265 to 634 s each on 16 vCPUs (AMD EPYC, Intel Xeon).", "optB88-vdW single point on a slab in our DFT code, with a search for lower electronic states, 2 runs (130 to 150 atoms): 89 to 148 s each on 16 vCPUs (AMD EPYC, Intel Xeon).", "RPBE single point on a slab in our DFT code, with a search for lower electronic states, 2 runs (130 to 150 atoms): 169 to 170 s each on 16 vCPUs (Intel Xeon).", "rev-vdW-DF2 force constants of an adsorbate by finite differences in our DFT code, 4 runs (150 atoms): 1,879 to 4,154 s each on 16 vCPUs (AMD EPYC, Intel Xeon)."]}